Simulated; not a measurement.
{"formula": "Rb2TlInSe4", "space_group": "I-4", "property": "electric field gradients and quadrupole couplings", "method": {"name": "r²SCAN+rVV10", "program": "dft", "known_error": "In our tests on 74 crystals, 83 quadrupole couplings of various elements lay typically 10% from the measured ones, and within 25% four times in five, though small ones can be far off."}, "notes": ["The gradients are for atoms at rest. Vzz is the tensor's principal value of largest size. A coupling is the size of eQVzz/h, for the isotope's tabulated quadrupole moment Q (Stone, IAEA, INDC(NDS)-0833, 2021). A site's number counts its element's sites in the structure's order.", "Spin–orbit coupling is left out, which can move the gradients at and beside Tl and In. In our tests it moved some heavy elements' by next to nothing, and Bi's in Bi₂Se₃ by over half.", "We haven't compared a gradient at Tl with measurement, so the known error doesn't cover it.", "The remaining notes are on the crystal's structure and ground state.", "The gap in r²SCAN+rVV10 is typically 20 to 30% too narrow, by our tests."], "caution": "Some of these results are doubtful; see the notes after them.", "values": {"sites": {"Rb1": {"Vzz_1e21_V_per_m2": 3.43, "asymmetry": 0.0, "isotope": "87Rb", "quadrupole_coupling_size_MHz": 11.1, "highest_NQR_line_MHz": 5.54}, "Rb2": {"Vzz_1e21_V_per_m2": 3.02, "asymmetry": 0.0, "isotope": "87Rb", "quadrupole_coupling_size_MHz": 9.73, "highest_NQR_line_MHz": 4.87}, "Tl": {"Vzz_1e21_V_per_m2": 21.2, "asymmetry": 0.0}, "In": {"Vzz_1e21_V_per_m2": 10.8, "asymmetry": 0.0, "Vzz_axis": "along c", "isotope": "115In", "quadrupole_coupling_size_MHz": 201, "highest_NQR_line_MHz": 33.5}, "Se": {"Vzz_1e21_V_per_m2": -23.9, "asymmetry": 0.98}}}, "structure": {"cell": {"a": 7.829, "c": 8.754}, "sites": [["Rb", "2a", 0, 0, 0], ["Rb", "2c", 0, 0.5, 0.25], ["Tl", "2b", 0, 0, 0.5], ["In", "2d", 0, 0.5, 0.75], ["Se", "8g", 0.1737, 0.2551, 0.627]], "relaxed_in": "r²SCAN+rVV10", "starting_structure": "a calculated one from the Alexandria database"}, "ground_state": {"method": "r²SCAN+rVV10", "program": "dft", "energy_above_hull_meV_per_atom": 53, "magnetic_order": "none"}, "notes_on_the_results": {"notes": ["By Löwdin's projections, In's p orbital along the axis of Vzz holds 0.52 electrons, and the two across it 0.56 each on average. These counts move charge from anions to cations, so they compare only between sites with like neighbours, and to about 0.03 electron. In our tests an imbalance of under 0.2 electron followed the gradient poorly.", "Where the asymmetry is near 1, Vzz's sign and axis say little."]}, "run_times": {"this_property": ["r²SCAN+rVV10 single point with electric field gradients (8 atoms, 192 k-points): 41 s on 4 vCPUs (Intel Xeon).", "r²SCAN+rVV10 single point (8 atoms, 192 k-points): 56 s on 4 vCPUs (Intel Xeon).", "Together these used 6.5 vCPU-minutes."]}}